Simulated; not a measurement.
{"material": "amorphous Al₄₉Ta₃₀Hf₂₁ oxide", "family": "amorphous high-κ oxides", "design": {"base": "Al", "second": "Hf", "second_percent": 21, "third": "Ta", "third_percent": 30, "fourth": null, "fourth_percent": 0, "nitrogen": 0}, "nominal_atomic_percent": {"Al": 16.87, "Hf": 7.23, "O": 65.58, "Ta": 10.33}, "method": "The learned potential PET-MAD-S 1.6 cooled 6 melts of about 99 atoms (starting temperature 4000 to 4400 K) at 89 to 98 K/ps, with its pressure corrected to DFT's, to 45% of their starting temperature, and then to 300 K in a few ps. r²SCAN+rVV10 then relaxed each glass's atoms and volume at 0 K. Springs kept the hot anions from pairing. So fast a quench leaves more disorder than a real glass has, and the composition may really crystallise or unmix. VASP then calculated the cells in r²SCAN+rVV10 at one k-point, without spin. A cell counts as relaxed if no force is over 0.15 eV/Å. A learned potential proposes how the ions follow a strain or a field, and directions in which it slides are pinned. That can leave one cell's modulus a fifth too high. The moduli are Voigt's averages, an upper bound. Neighbours are counted within 1.32 times the cation's usual distance to its three nearest anions, and their means are over the cations. The mean bond length averages each kind of bond's median. The formation energy is from the elements' crystals and molecules, whose runs had their own cutoff and k-meshes, with no correction. The electrons' responses are plain r²SCAN's. The spectrum is of independent electrons on a finer mesh, with the empty bands raised by HSE06's shift. Tauc's line is fitted where α is 30,000 to 200,000 per cm, and no gap is given where it ends well below the cells' lowest transitions. The index is at 633 nm, from ε∞ in a finite field, with that spectrum's dispersion.", "check_against_measurements": {"summary": "Against measurements on dense films and bulk glasses of oxides and oxynitrides, this method's mean error, and its root-mean-square error in a change, were: density 1% low and 5% (45 cases); Young's modulus 18% low and 21% (29 cases); index 1% high and 3% (34 cases); dielectric constant κ 3% low and 37% (76 cases); Tauc gap 13% low and 23% (31 cases, and 1 with no value). Over amorphous materials of all sorts, they were 1% high and 2% for 50 bond lengths, and 1% high and 13% for 53 coordination numbers. No formation energy or thermal conductivity was compared.", "properties": {"density": {"bar": "met", "least_change_taken_as_resolved": "12%"}, "Young's modulus": {"bar": "missed, with an error in a change of 21% (23% among films), against a bar of 11% and 64% for predicting no change", "least_change_taken_as_resolved": "26%"}, "refractive index": {"bar": "missed, with an error in a change of 4.1% among films, against a bar of 3.5% and 19% for predicting no change", "least_change_taken_as_resolved": "7%"}, "dielectric constant κ": {"bar": "missed, with an error in a change of 37% (45% among films), against a bar of 15% and 90% for predicting no change", "least_change_taken_as_resolved": "57%"}, "Tauc gap": {"bar": "missed, with an error in a change of 23%, against a bar of 9% and 39% for predicting no change", "least_change_taken_as_resolved": "26%"}, "mean bond length": {"bar": "missed, with an error in a change of 2.7% among films, against a bar of 2% and 22% for predicting no change", "least_change_taken_as_resolved": "4%"}, "mean coordination number": {"bar": "missed, with an error in a change of 13% (15% among films), against a bar of 10% and 69% for predicting no change", "least_change_taken_as_resolved": "17%"}}}, "density_g_per_cm3": {"mean": 6.369, "standard_error": 0.083, "cells": 6}, "youngs_modulus_gpa": {"mean": 129.653, "standard_error": 4.404, "cells": 6}, "refractive_index": {"mean": 1.917, "standard_error": 0.015, "cells": 4}, "static_dielectric_constant": {"mean": 12.594, "standard_error": 0.491, "cells": 4}, "tauc_gap_ev": {"mean": 4.934, "standard_error": 0.077, "cells": 4}, "mean_coordination": {"mean": 5.215, "standard_error": 0.045, "cells": 6}, "mean_bond_length_angstrom": {"mean": 1.931, "standard_error": 0.005, "cells": 6}, "formation_energy_ev_per_atom": {"mean": -3.247, "standard_error": 0.002, "cells": 6}, "reuss_lower_bound_on_youngs_modulus_gpa": 119.022, "neighbours": {"Al": {"O": {"number": 4.49, "median_distance_angstrom": 1.8}}, "Hf": {"O": {"number": 6.209, "median_distance_angstrom": 2.103}}, "O": {"Al": {"number": 1.148, "median_distance_angstrom": 1.8}, "Hf": {"number": 0.683, "median_distance_angstrom": 2.103}, "Ta": {"number": 0.903, "median_distance_angstrom": 1.968}}, "Ta": {"O": {"number": 5.694, "median_distance_angstrom": 1.968}}}, "spectrum": {"note": "Near and below the gap it includes the defect states that so fast a quench leaves.", "photon_energy_ev": [3.9, 4.4, 4.9, 5.4, 5.9, 6.4, 6.9, 7.4, 7.9], "epsilon_2": [0.0, 0.0, 0.028, 0.257, 0.806, 1.831, 2.967, 3.52, 3.704]}, "notes_on_the_results": {"remarks": ["HSE06's highest filled and lowest empty levels at Γ, which may be a defect's, lie 4.62, 4.73, 4.77, 4.65 eV apart in the cells. It puts the six levels on each side of the gap 1.11 eV further apart, on average, than r²SCAN does.", "Tauc's line is fitted to the cells' mean r²SCAN spectrum of independent electrons, raised by that much, where α is 30,000 to 200,000 cm⁻¹. α first reaches 10,000 cm⁻¹ at 5.10 eV and 100,000 cm⁻¹ at 5.90 eV.", "The cells' own indices are 1.933, 1.952, 1.888, 1.895, and those cells' mean density is 6.332 g/cm³."]}, "run_times": ["melt and quench on the learned potential PET-MAD-S 1.6 (with VASP's single points, to correct its pressure), 6 runs (96 to 102 atoms): 5,918 to 6,504 s each on 4 vCPUs (AMD EPYC).", "r²SCAN+rVV10 relaxation in VASP, 6 runs (96 to 102 atoms): 287 to 862 s each on 16 vCPUs (AMD EPYC).", "r²SCAN response to a field in VASP, 4 runs (96 to 102 atoms): 714 to 1,773 s each on 16 vCPUs (AMD EPYC, Intel Xeon).", "r²SCAN+rVV10 force constants in VASP, 4 runs (96 to 102 atoms): 488 to 749 s each on 16 vCPUs (AMD EPYC).", "r²SCAN+rVV10 elastic constants in VASP, 6 runs (96 to 102 atoms): 841 to 1,891 s each on 16 vCPUs (AMD EPYC).", "HSE06 levels in VASP, 4 runs (96 to 102 atoms): 171 to 301 s each on 16 vCPUs (AMD EPYC).", "r²SCAN optical spectrum in VASP, 4 runs (96 to 102 atoms): 482 to 840 s each on 16 vCPUs (AMD EPYC)."]}